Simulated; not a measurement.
{"material": "amorphous Ta₇₁Zr₁₇Hf₁₂ oxide", "family": "amorphous high-κ oxides", "design": {"base": "Ta", "second": "Zr", "second_percent": 17, "third": "Hf", "third_percent": 12, "fourth": null, "fourth_percent": 0, "nitrogen": 0}, "nominal_atomic_percent": {"Hf": 3.58, "O": 70.19, "Ta": 21.16, "Zr": 5.07}, "method": "One cell of this glass, which learned potentials quenched from the melt and DFT then relaxed. One cell's values scatter about the glass's. Springs kept the hot anions from pairing. So fast a quench leaves more disorder than a real glass has, and the composition may really crystallise or unmix. VASP then calculated the cells in r²SCAN+rVV10 at one k-point, without spin. A cell counts as relaxed if no force is over 0.15 eV/Å. A learned potential proposes how the ions follow a strain or a field, and directions in which it slides are pinned. That can leave one cell's modulus a fifth too high. The moduli are Voigt's averages, an upper bound. Neighbours are counted within 1.32 times the cation's usual distance to its three nearest anions, and their means are over the cations. The mean bond length averages each kind of bond's median. The formation energy is from the elements' crystals and molecules, whose runs had their own cutoff and k-meshes, with no correction. The electrons' responses are plain r²SCAN's. The spectrum is of independent electrons on a finer mesh, with the empty bands raised by HSE06's shift. Tauc's line is fitted where α is 30,000 to 200,000 per cm, and no gap is given where it ends well below the cells' lowest transitions. The index is at 633 nm, from ε∞ in a finite field, with that spectrum's dispersion.", "check_against_measurements": {"summary": "Against measurements on dense films and bulk glasses of oxides and oxynitrides, this method's mean error, and its root-mean-square error in a change, were: density 1% low and 5% (45 cases); Young's modulus 18% low and 21% (29 cases); index 1% high and 3% (34 cases); dielectric constant κ 3% low and 37% (76 cases); Tauc gap 13% low and 23% (31 cases, and 1 with no value). Over amorphous materials of all sorts, they were 1% high and 2% for 50 bond lengths, and 1% high and 13% for 53 coordination numbers. No formation energy or thermal conductivity was compared.", "properties": {"density": {"bar": "met", "least_change_taken_as_resolved": "12%"}, "Young's modulus": {"bar": "missed, with an error in a change of 21% (23% among films), against a bar of 11% and 64% for predicting no change", "least_change_taken_as_resolved": "26%"}, "refractive index": {"bar": "missed, with an error in a change of 4.1% among films, against a bar of 3.5% and 19% for predicting no change", "least_change_taken_as_resolved": "7%"}, "dielectric constant κ": {"bar": "missed, with an error in a change of 37% (45% among films), against a bar of 15% and 90% for predicting no change", "least_change_taken_as_resolved": "57%"}, "Tauc gap": {"bar": "missed, with an error in a change of 23%, against a bar of 9% and 39% for predicting no change", "least_change_taken_as_resolved": "26%"}, "mean bond length": {"bar": "missed, with an error in a change of 2.7% among films, against a bar of 2% and 22% for predicting no change", "least_change_taken_as_resolved": "4%"}, "mean coordination number": {"bar": "missed, with an error in a change of 13% (15% among films), against a bar of 10% and 69% for predicting no change", "least_change_taken_as_resolved": "17%"}}}, "atoms_in_the_cell": {"Hf": 4, "O": 68, "Ta": 20, "Zr": 5}, "density_g_per_cm3": 7.171, "youngs_modulus_gpa": 90.063, "mean_coordination": 5.759, "mean_bond_length_angstrom": 2.022, "formation_energy_ev_per_atom": -3.207, "bulk_modulus_gpa": 68.872, "shear_modulus_gpa": 35.124, "failures": [], "structure_from_the_learned_potential": {"cubic_cell_side_angstrom": 11.109, "positions_angstrom": {"Hf": [[10.121, 9.857, 9.18], [6.83, 10.797, 10.605], [1.464, 0.971, 9.292], [8.868, 8.555, 5.674]], "O": [[3.196, 7.323, 2.534], [7.431, 10.438, 3.233], [5.108, 4.511, 5.949], [4.608, 9.07, 4.404], [3.895, 2.973, 0.32], [0.337, 10.599, 10.403], [10.492, 5.989, 8.295], [8.088, 6.737, 1.288], [2.481, 0.657, 0.203], [3.422, 7.104, 5.247], [5.2, 1.198, 10.519], [4.028, 2.275, 2.819], [0.309, 2.266, 10.19], [1.621, 8.756, 6.774], [6.065, 8.93, 10.585], [7.923, 5.962, 9.874], [3.719, 2.45, 5.407], [2.119, 9.921, 4.71], [3.691, 10.816, 2.513], [1.912, 2.489, 7.963], [4.564, 2.403, 8.147], [6.505, 2.76, 4.09], [0.219, 6.573, 5.645], [5.951, 6.665, 7.851], [5.417, 0.376, 4.282], [8.856, 7.993, 3.741], [1.552, 7.59, 9.155], [10.352, 3.937, 4.174], [10.251, 10.025, 5.22], [8.673, 11.103, 9.629], [8.441, 2.351, 5.736], [2.174, 5.692, 7.683], [1.999, 4.286, 5.392], [5.773, 8.183, 2.482], [4.313, 7.316, 9.723], [7.516, 4.39, 7.469], [3.83, 10.968, 6.194], [1.211, 5.733, 2.928], [10.331, 1.098, 1.139], [1.228, 1.051, 5.498], [6.478, 1.24, 6.86], [1.624, 8.983, 1.23], [7.672, 8.548, 8.478], [10.741, 7.33, 1.635], [9.751, 8.087, 10.033], [1.503, 0.955, 2.851], [5.655, 11.005, 1.251], [5.943, 10.49, 8.666], [7.824, 4.932, 4.92], [3.896, 4.544, 9.155], [10.247, 9.949, 2.285], [8.044, 4.123, 2.259], [4.414, 8.82, 7.474], [6.123, 4.389, 0.004], [7.602, 9.969, 5.881], [8.692, 1.475, 3.458], [8.349, 6.844, 6.717], [8.196, 9.698, 0.916], [10.233, 8.474, 7.481], [3.245, 0.118, 8.811], [9.403, 2.241, 8.359], [4.774, 5.161, 3.331], [6.171, 6.98, 4.976], [7.863, 1.199, 0.649], [6.925, 2.541, 9.367], [0.322, 10.974, 7.885], [9.164, 3.916, 10.974], [2.144, 6.058, 0.143]], "Ta": [[4.046, 1.165, 1.078], [4.73, 7.089, 3.681], [6.616, 5.744, 6.357], [5.13, 3.152, 9.997], [5.534, 10.066, 2.946], [7.778, 2.575, 7.606], [5.788, 8.413, 8.811], [8.837, 0.251, 1.981], [1.594, 7.174, 1.58], [4.687, 0.495, 7.733], [0.645, 5.123, 4.547], [0.709, 7.07, 7.528], [3.397, 8.87, 5.896], [0.709, 10.503, 6.017], [8.481, 3.501, 4.014], [7.828, 4.992, 0.531], [9.122, 8.204, 1.919], [2.903, 6.231, 9.527], [8.878, 7.006, 8.728], [4.825, 3.463, 4.186]], "Zr": [[3.098, 3.7, 7.142], [7.293, 0.639, 4.981], [9.512, 2.026, 10.424], [2.938, 0.789, 4.24], [0.876, 10.892, 1.42]]}}, "structure_relaxed_by_dft": {"cubic_cell_side_angstrom": 11.082, "positions_angstrom": {"Hf": [[10.05, 9.831, 9.13], [6.811, 10.852, 10.563], [1.455, 0.954, 9.253], [8.828, 8.526, 5.659]], "O": [[3.213, 7.295, 2.482], [7.435, 10.407, 3.231], [5.083, 4.502, 5.96], [4.592, 9.039, 4.372], [3.819, 2.958, 0.277], [0.279, 10.59, 10.368], [10.442, 5.981, 8.317], [8.057, 6.721, 1.301], [2.472, 0.608, 0.167], [3.39, 7.054, 5.196], [5.141, 1.188, 10.484], [4.047, 2.256, 2.815], [0.371, 2.27, 10.202], [1.587, 8.734, 6.737], [6.036, 8.986, 10.577], [7.864, 5.947, 9.89], [3.74, 2.392, 5.43], [2.079, 9.874, 4.654], [3.695, 10.75, 2.477], [1.908, 2.482, 7.938], [4.554, 2.402, 8.119], [6.496, 2.738, 4.136], [0.221, 6.513, 5.647], [5.973, 6.667, 7.879], [5.398, 0.353, 4.276], [8.857, 7.957, 3.735], [1.549, 7.599, 9.121], [10.351, 3.912, 4.179], [10.173, 10.032, 5.203], [8.636, 0.039, 9.575], [8.446, 2.316, 5.759], [2.157, 5.684, 7.66], [2.086, 4.27, 5.332], [5.79, 8.154, 2.464], [4.295, 7.346, 9.713], [7.457, 4.353, 7.511], [3.766, 10.906, 6.155], [1.202, 5.76, 2.91], [10.33, 1.127, 1.168], [1.235, 1.053, 5.459], [6.452, 1.234, 6.838], [1.621, 8.957, 1.193], [7.669, 8.574, 8.482], [10.708, 7.318, 1.599], [9.716, 8.069, 10.027], [1.553, 0.972, 2.794], [5.683, 11.07, 1.279], [5.914, 10.486, 8.628], [7.825, 4.899, 4.98], [3.93, 4.562, 9.108], [10.23, 9.926, 2.27], [8.018, 4.118, 2.306], [4.412, 8.781, 7.419], [6.108, 4.322, 0.046], [7.546, 9.924, 5.882], [8.673, 1.482, 3.465], [8.325, 6.818, 6.718], [8.178, 9.713, 0.896], [10.181, 8.446, 7.449], [3.236, 0.128, 8.765], [9.431, 2.289, 8.369], [4.787, 5.138, 3.328], [6.156, 6.956, 4.978], [7.87, 1.235, 0.65], [6.896, 2.444, 9.361], [0.3, 10.937, 7.85], [9.17, 3.929, 10.987], [2.134, 6.003, 0.11]], "Ta": [[4.017, 1.159, 1.073], [4.716, 7.059, 3.657], [6.601, 5.731, 6.365], [5.101, 3.144, 9.97], [5.532, 10.031, 2.914], [7.78, 2.548, 7.621], [5.764, 8.425, 8.808], [8.829, 0.259, 1.98], [1.593, 7.144, 1.535], [4.672, 0.502, 7.668], [0.687, 5.092, 4.524], [0.675, 7.056, 7.513], [3.368, 8.831, 5.851], [0.689, 10.478, 5.976], [8.483, 3.477, 4.046], [7.802, 4.968, 0.572], [9.096, 8.199, 1.903], [2.901, 6.233, 9.482], [8.815, 6.982, 8.727], [4.812, 3.445, 4.207]], "Zr": [[3.103, 3.699, 7.123], [7.278, 0.632, 4.972], [9.539, 2.049, 10.422], [2.944, 0.771, 4.217], [0.886, 10.865, 1.379]]}}, "run_times": ["melt and quench on the learned potential PET-MAD-S 1.6 (with VASP's single points, to correct its pressure), 6 runs (97 to 104 atoms): 7,188 to 8,167 s each on 4 vCPUs (AMD EPYC).", "r²SCAN+rVV10 relaxation in VASP, 6 runs (97 to 104 atoms): 463 to 1,529 s each on 16 vCPUs (AMD EPYC, Intel Xeon).", "r²SCAN response to a field in VASP, 4 runs (97 to 104 atoms): 1,537 to 3,629 s each on 16 vCPUs (AMD EPYC, Intel Xeon).", "r²SCAN+rVV10 force constants in VASP, 4 runs (97 to 104 atoms): 572 to 1,740 s each on 16 vCPUs (AMD EPYC).", "r²SCAN+rVV10 elastic constants in VASP, 6 runs (97 to 104 atoms): 1,042 to 1,625 s each on 16 vCPUs (AMD EPYC).", "HSE06 levels in VASP, 4 runs (97 to 104 atoms): 313 to 754 s each on 16 vCPUs (AMD EPYC).", "r²SCAN optical spectrum in VASP, 4 runs (97 to 104 atoms): 619 to 1,397 s each on 16 vCPUs (AMD EPYC).", "r²SCAN response to a field in VASP (again, by damped steps, as the Born charges had missed their sum rule) (97 atoms): 3,913 s on 16 vCPUs (AMD EPYC)."]}